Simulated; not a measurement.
{"formula": "ZrMnCo2Ir2Al2", "space_group": "P-4m2", "property": "magnetic moments under pressure", "method": {"name": "r²SCAN, from cells of slightly less and more volume with the shape and atoms relaxed, at 0 K", "program": "dft", "known_error": "In our tests of r²SCAN on three strongly magnetic metals, the net moment's fall with pressure was within 12% of the measured one in two of them, but three times too small in YFe₂, and in 29 crystals whose d ln m/d ln V was 1 or more, another meta-GGA found no magnetic order in half, and typically differed by a factor of two in the rest."}, "notes": ["The values leave out spin–orbit coupling.", "The remaining notes are on the crystal's structure and ground state.", "r²SCAN puts the magnetic metals Cr, Fe and Co too low in energy beside many of their compounds, so one that has been made can seem unstable, most of all where that element is among its competing phases.", "r²SCAN can give a metal moments that are too large, or that the real one lacks, and can choose the wrong order."], "values": {"log_moment_slope_with_log_volume": 0.82, "hydrostatic_bulk_modulus_GPa": 195}, "structure": {"cell": {"a": 4.247, "c": 6.157}, "sites": [["Zr", "1a", 0, 0, 0], ["Mn", "1c", 0.5, 0.5, 0.5], ["Co", "2g", 0, 0.5, 0.2665], ["Ir", "2g", 0, 0.5, 0.7381], ["Al", "1b", 0.5, 0.5, 0], ["Al", "1d", 0, 0, 0.5]], "relaxed_in": "r²SCAN", "starting_structure": "a calculated one from the Open Quantum Materials Database"}, "ground_state": {"method": "r²SCAN", "program": "dft", "energy_above_hull_meV_per_atom": 6, "magnetic_order": "ferromagnetic"}, "notes_on_the_results": {"notes": ["With 2% less and more volume (steps of 0.02 in ln V), and the shape and atoms relaxed, in the same magnetic order, the pressure changes by +4.09 and −3.71 GPa, which is a bulk modulus of 195 GPa. Each 1% of volume changes a by 0.35% and c by 0.31%.", "The integral of the spin density's size, which is 0.91 μB per atom, changes by −1.59% when squeezed and by +1.68% when stretched, so d ln m/d ln V is 0.82. The net moment changes by −0.012 and +0.021 μB per formula unit."]}, "run_times": {"this_property": ["r²SCAN relaxation in a fixed cell, 5 runs (8 atoms, 768 k-points, spin-polarised): from 13 s (1 step) to 35 s (4 steps) on 16 vCPUs (AMD EPYC), summing to 1.8 min."]}}